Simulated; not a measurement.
{"formula": "SrAu6Ge4", "space_group": "I-42m", "property": "Bader charges", "method": {"name": "r²SCAN, with Bader's analysis of the density", "program": "our DFT code", "known_error": "In our tests on over 100 crystals, our DFT code's and VASP's mean charges of an element differed by 0.01 e in the median, and by about 0.3 e at most, in perchlorates, where our DFT code's match a calculation with all the electrons."}, "notes": ["Sites are numbered by element in the order of the structure's list, and are given only where an element's atoms differ by 0.05 e or more.", "A Bader charge is not an oxidation state: in a salt it's usually smaller, and in an alloy it also counts how the atoms share the space.", "Our own script averages the atoms' charges, and gives any maximum of the density on a bond between two like atoms of a non-metal or metalloid to those atoms.", "Electrons between the atoms, as in an electride, count as an atom's unless the density has a maximum there.", "The values leave out spin–orbit coupling."], "structure": {"cell": {"a": 6.913, "c": 9.667}, "sites": [["Sr", "2a", 0, 0, 0], ["Au", "4c", 0, 0.5, 0], ["Au", "8i", 0.1684, 0.1684, 0.3632], ["Ge", "8i", 0.2049, 0.2049, 0.6384]], "relaxed_in": "r²SCAN", "starting_structure": "a calculated one from the Alexandria database"}, "values": {"mean_charges_e": {"Sr": 1.46, "Au": -0.49, "Ge": 0.37}, "charges_of_unlike_sites_e": {"Au1": -0.38, "Au2": -0.54}, "mean_basin_volumes_Å3": {"Sr": 19.0, "Au": 23.6, "Ge": 17.5}}, "ground_state": {"method": "r²SCAN", "program": "our DFT code", "energy_above_hull_meV_per_atom": 127, "magnetic_order": "none"}, "run_times": {"this_property": ["Our DFT code, r²SCAN single point with Bader charges (11 atoms, 7×7×7 k-mesh): 36 s on 4 vCPUs (AMD EPYC)."]}}